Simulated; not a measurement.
{"formula": "La3IrAg", "space_group": "Pnma", "property": "relaxed structure and formation energy", "method": {"name": "r²SCAN", "program": "our DFT code", "known_error": "On alloys and other crystals with few anions or none in our tests, it missed measured formation enthalpies by 0.05 eV per atom and volumes by 1.5% on average. Its competing phases and elements may have used any of our builds. Put on one zero, their energies agreed within 0.13 meV per atom in nine of ten, but about one magnetic run in fifty ended in another state."}, "notes": ["A learned potential took the relaxation's first steps, and DFT finished it. No distortion of lower symmetry was looked for, except any that an order of spins or orbitals brings, so the crystal may be unstable against one.", "The values with spin–orbit coupling rest on a further run, with no atom moved. All the others leave it out. In our tests on six compounds, our DFT code and VASP differed by 0.01 eV per atom on average in the coupling's effect on the formation energy.", "The hull is built from a list of measured and predicted phases of these elements, in the same method. Most of those were relaxed by a learned potential and then loosely by DFT, which in a few left the potential's cell as it was.", "In our tests the cohesive energies of 22 transition metals missed by 0.4 eV per atom on average, and a compound carries its elements' errors in proportion.", "The states at the Fermi level are averaged over about 0.1 eV.", "A label such as La1 counts that element's sites, in the structure's order.", "The formation energy is relative to double hcp La, fcc Ir and fcc Ag.", "Our list of phases has no other structure of this formula, so none was compared."], "values": {"formation_energy_eV_per_atom": -0.522, "energy_above_hull_meV_per_atom": 5, "cohesive_energy_eV_per_atom": 4.88, "band_gap_eV": 0.0, "states_at_fermi_level_per_eV_per_atom": 0.84, "unenhanced_sommerfeld_coefficient_mJ_per_K2_per_mol_of_atoms": 1.98, "density_g_per_cm3": 8.01, "volume_Å3_per_atom": 29.7, "magnetic_order": "none", "formation_energy_with_spin_orbit_eV_per_atom": -0.51, "band_gap_with_spin_orbit_eV": 0.0, "states_at_fermi_level_with_spin_orbit_per_eV_per_atom": 0.83, "dimensions_of_bonding": 3, "is_polar": false, "nearest_neighbours_Å": {"La–Ir": 2.64, "La–Ag": 3.3}, "neighbours": {"La1": "3 Ir (1 at 2.82 and 2 at 3.04 Å), 2 Ag at 3.37 Å and 9 La at 3.58 to 4.01 Å", "La2": "2 Ir at 2.94 Å (109° apart), 3 Ag (2 at 3.30 and 1 at 3.58 Å) and 6 La at 3.47 to 4.01 Å [1 more Ir at 3.85 Å]", "La3": "1 Ir at 2.64 Å, 4 Ag (2 at 3.40 and 2 at 3.48 Å) and 5 La (2 at 3.84, 1 at 3.85 and 2 at 4.01 Å)", "Ir": "6 La at 2.64 to 3.04 Å and 1 Ag at 3.68 Å", "Ag": "9 La at 3.30 to 3.58 Å and 1 Ir at 3.68 Å"}, "lowest_mixture_of_other_formulas": [{"formula": "La5IrAg2", "space_group": "Pnma", "share_of_atoms": 0.533, "formation_energy_eV_per_atom": -0.418, "structure_is_by_analogy": true}, {"formula": "La4Ir2Ag", "space_group": "Pnma", "share_of_atoms": 0.467, "formation_energy_eV_per_atom": -0.65, "structure_is_by_analogy": true}], "energy_above_that_mixture_meV_per_atom": 5}, "structure": {"cell": {"a": 8.447, "b": 4.773, "c": 14.734}, "sites": [["La", "4c", 0.0051, 0.25, 0.1085], ["La", "4c", 0.1454, 0.25, 0.5199], ["La", "4c", 0.3332, 0.25, 0.7901], ["Ir", "4c", 0.1924, 0.25, 0.9498], ["Ag", "4c", 0.3877, 0.25, 0.1732]], "relaxed_in": "r²SCAN", "before_relaxation": {"source": "a calculated one from the Alexandria database", "space_group": "Pnma", "cell": {"a": 8.475, "b": 4.75, "c": 14.84}, "sites": [["La", "4c", 0.0054, 0.25, 0.1087], ["La", "4c", 0.146, 0.25, 0.5192], ["La", "4c", 0.333, 0.25, 0.7887], ["Ir", "4c", 0.1913, 0.25, 0.9494], ["Ag", "4c", 0.389, 0.25, 0.1739]]}}, "notes_on_the_results": {"notes": ["No lower state came from starting with parallel or opposed spins."]}, "run_times": {"relaxation_and_ground_state": ["The learned potential PET-MAD, first guess at the structure, which DFT may not use (20 atoms): 9 s on 4 vCPUs (AMD EPYC).", "Our DFT code, r²SCAN single point, 2 runs (20 atoms): 34 s (60 k-points, light settings) and 49 s (16 k-points, spin-polarised) on 4 vCPUs (Intel Xeon).", "Our DFT code, r²SCAN single point, 21 runs (20 atoms): from 16 s to 70 s (both of those: 60 k-points, spin-polarised, light settings) on 16 vCPUs (Intel Xeon), summing to 12 min.", "Our DFT code, r²SCAN relaxation, 2 runs (20 atoms, 72 k-points): 29 s (2 steps) and 50 s (8 steps) on 16 vCPUs (Intel Xeon).", "Our DFT code, r²SCAN single point with band energies (20 atoms, 72 k-points, bands at 98 k-points): 85 s on 16 vCPUs (Intel Xeon).", "Our DFT code, r²SCAN single point with density of states (20 atoms, 30 k-points, 240-point k-mesh for the density of states): 20 s on 16 vCPUs (Intel Xeon).", "Our DFT code, r²SCAN+SOC single point with density of states (20 atoms, 30 k-points, 240-point k-mesh for the density of states): 89 s on 16 vCPUs (Intel Xeon).", "Together these used 4.4 vCPU-hours."]}}